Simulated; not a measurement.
{"formula": "Hg3GeTe2F6", "space_group": "C2/m", "property": "effective masses", "method": {"name": "r²SCAN+rVV10 without spin–orbit coupling or phonons, as the bare bands' conductivity masses, averaged over each edge's carriers at 300 K", "program": "The DFT code and BoltzTraP2 26.3.1", "known_error": "In our tests against HSE06 with spin–orbit coupling, r²SCAN's mean masses were 8% off for the electrons of 12 semiconductors and 13% off for the holes of nine, which were mostly too light."}, "notes": ["A carrier's mass is the harmonic mean over directions.", "The distance to the next band is the least at one k-point, among the states within 0.1 eV of the edge.", "Spin–orbit coupling on its heavy atoms can change the masses markedly.", "Coordinates of k are in the reciprocal axes of the conventional cell.", "The remaining notes are on the crystal's structure and ground state.", "The gap of a halide in r²SCAN+rVV10 is typically 25 to 35% too narrow, by our tests."], "structure": {"cell": {"a": 13.348, "b": 7.095, "c": 4.995, "beta": 99.93}, "sites": [["Hg", "2a", 0, 0, 0], ["Hg", "4f", 0.25, 0.25, 0.5], ["Ge", "2d", 0, 0.5, 0.5], ["Te", "4i", 0.2015, 0, 0.1006], ["F", "4i", 0.401, 0, 0.7053], ["F", "8j", 0.0682, 0.3166, 0.7097]], "relaxed_in": "r²SCAN+rVV10", "starting_structure": "a calculated one from the Alexandria database"}, "values": {"electron_mass_mₑ": 0.44, "electron_masses_by_direction_mₑ": {"along b": 0.3, "at 6° from c": 0.4, "at 6° from the normal to the bc plane": 0.92}, "electron_density_of_states_mass_mₑ": 0.7, "effective_density_of_conduction_states_at_300_K_per_cm3": 1.5e+19, "conduction_bottom_at": "near k = (0.06, 0, 0.1)", "distance_to_the_next_conduction_band_eV": 0.79, "hole_mass_mₑ": 1.2, "hole_masses_by_direction_mₑ": {"along b": 0.87, "at 11° from the normal to the ab plane": 1.2, "at 11° from a": 1.9}, "hole_density_of_states_mass_mₑ": 1.3, "effective_density_of_valence_states_at_300_K_per_cm3": 3.8e+19, "valence_top_at": "zone-boundary point k = (1, 0, 0)", "distance_to_the_next_valence_band_eV": 0.26}, "ground_state": {"method": "r²SCAN+rVV10", "program": "dft", "energy_above_hull_meV_per_atom": 0, "magnetic_order": "none"}, "run_times": {"this_property": ["r²SCAN+rVV10 single point with band energies, 5 runs (12 atoms, 48 k-points): from 6 s (bands at 70 k-points) to 20 s (bands at 320 k-points) on 16 vCPUs, summing to 69 s.", "r²SCAN+rVV10 single point with band energies (12 atoms, 48 k-points, bands at 1 k-point): 14 s on 4 vCPUs (Intel Xeon).", "BoltzTraP2, band interpolation and Boltzmann transport (12 atoms, 4 bands, 576 irreducible k-points): 5 s on 4 vCPUs (Intel Xeon).", "Together these used 20 vCPU-minutes."]}}